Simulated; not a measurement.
{"formula": "Mg3Pd4In", "space_group": "I4/mmm", "property": "surface energy and work function", "of": {"face": "(1 1 4)", "termination": "Mg3Pd4In, with Mg3Pd4In at 2.25 Å beneath it as cut"}, "method": {"name": "r²SCAN on a slab", "program": "dft", "known_error": "In our r²SCAN tests, work functions were 0.2 eV too low on average and up to 0.7 (37 faces of 16 crystals), and five elements' mean surface energies within 21% of measurement; compounds' are untested."}, "notes": ["The surface stress is rough: in our test on one face of a metal, it went from 0.8 to 1.9 N/m with the mesh and the thickness.", "The slab is bare and stoichiometric. A learned potential (PET-OMat) chose its cut and starting positions, from which r²SCAN relaxed it. A reconstruction may have been missed, and no other thickness was tried."], "structure": {"cell": {"a": 4.498, "c": 12.781}, "sites": [["Mg", "2a", 0, 0, 0], ["Mg", "4e", 0, 0, 0.2493], ["Pd", "8g", 0, 0.5, 0.1267], ["In", "2b", 0, 0, 0.5]], "relaxed_in": "r²SCAN", "starting_structure": "a calculated one from the Alexandria database", "slab": {"atoms": 40, "thickness_A": 11.3, "surface_cell": {"a": 6.36, "b": 9.56, "gamma": 70.6}}}, "values": {"surface_energy_J_per_m2": 1.14, "work_function_eV": 4.25, "tensile_surface_stress_averaged_over_directions_N_per_m": 1.7, "outer_atoms_move_out_from_slab_middle_A": {"Pd": -0.17, "Mg": 0.07, "In": 0.15}}, "ground_state": {"method": "r²SCAN", "program": "dft", "energy_above_hull_meV_per_atom": 4, "magnetic_order": "none"}, "notes_on_the_results": {"notes": ["The cut breaks 20.9 Mg–Pd (2.74 to 2.77 Å), 13.9 Pd–Pd (3.15 to 3.24 Å), 7.0 Mg–In (3.18 to 3.20 Å), 7.0 Mg–Mg (3.18 to 3.19 Å) and 7.0 Pd–In (2.77 Å) bonds per nm², for the two new faces together."]}, "run_times": {"this_property": ["The learned potential PET-OMat, first guess at the structure, which DFT may not use (8 atoms): 9 s on 4 vCPUs (AMD EPYC).", "The learned potential PET-OMat, screening and relaxations of candidate slabs, 3 runs (at most 112 atoms): from 36 s (1 face) to 3.1 min (14 faces) on 16 vCPUs (AMD EPYC), summing to 4.7 min.", "r²SCAN relaxation in a fixed cell, 5 runs (cell with vacuum, 4 steps): from 20 s (16 atoms, 81 k-points) to 96 s (48 atoms, 30 k-points) on 16 vCPUs, summing to 3.5 min.", "r²SCAN single point, 7 runs: from 22 s (32 atoms, 81 k-points, cell with vacuum) to 1.8 min (8 atoms, 2,349 k-points) on 16 vCPUs, summing to 5.8 min.", "r²SCAN single point, 3 runs: from 59 s (16 atoms, 169 k-points, cell with vacuum) to 80 s (8 atoms, 1,859 k-points) on 4 vCPUs, summing to 3.5 min.", "Together these used 4.0 vCPU-hours.", "These runs were for 5 cuts of its faces together."]}}